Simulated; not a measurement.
{"formula": "La2Zn2Si", "space_group": "C2/m", "property": "plasma frequency and Fermi velocity", "method": {"name": "r²SCAN", "program": "The DFT code and BoltzTraP2 26.3.1", "known_error": "In our tests on 28 metals, its plasma frequencies missed the measured ones by 13% in the median and were mostly too high, most of all in the magnets Fe and FeSn, at 1.7 and 2.6 times the measured."}, "notes": ["BoltzTraP2 interpolated the bands from 2017 irreducible k-points. The sums over the Fermi surface are at 300 K, without spin–orbit coupling. The plasma frequency is Drude's, unscreened. All electrons are taken to have one mean free path λ, which isn't calculated. Correlations that make electrons heavier are left out."], "values": {"plasma_frequency_eV": 2.26, "rms_fermi_velocity_1e5_m_per_s": 2.56, "resistivity_times_mean_free_path_1e-16_ohm_m2": 27.0, "lowest_plasma_frequency_eV": 2.03, "highest_plasma_frequency_eV": 2.49, "resistivity_times_mean_free_path_along_best_axis_1e-16_ohm_m2": 22.6, "resistivity_times_mean_free_path_along_worst_axis_1e-16_ohm_m2": 30.6}, "structure": {"cell": {"a": 11.547, "b": 4.186, "c": 11.253, "beta": 115.54}, "sites": [["La", "4i", 0.1099, 0, 0.3969], ["La", "4i", 0.2915, 0, 0.8588], ["Zn", "4i", 0.0377, 0, 0.9144], ["Zn", "4i", 0.3852, 0, 0.3813], ["Si", "4i", 0.4337, 0, 0.1837]], "relaxed_in": "r²SCAN", "starting_structure": "a calculated one from the Alexandria database"}, "ground_state": {"method": "r²SCAN", "program": "dft", "energy_above_hull_meV_per_atom": 46, "magnetic_order": "none"}, "notes_on_the_results": {"notes": ["The plasma frequency is 2.49 eV along b, 2.22 at 14° from a and 2.03 at 14° from the normal to the ab plane, with a root mean square of 2.26. On their own k-mesh, these sums have 0.73 states per eV and atom at the Fermi level.", "The resistivity times λ is 22.6 × 10⁻¹⁶ Ω m² along b, 29.4 at 20° from a and 30.6 at 20° from the normal to the ab plane, with a harmonic mean of 27.0."]}, "run_times": {"this_property": ["r²SCAN single point with band energies, 7 runs (10 atoms, 200 k-points): from 13 s (bands at 96 k-points) to 73 s (bands at 2,017 k-points) on 16 vCPUs (AMD EPYC), summing to 3.3 min.", "BoltzTraP2, band interpolation and Boltzmann transport, 4 runs (10 atoms, 6 bands): from 2 s (96 irreducible k-points) to 16 s (2,017 irreducible k-points) on 4 vCPUs (Intel Xeon), summing to 23 s.", "Together these used 55 vCPU-minutes."]}}